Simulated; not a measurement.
{"formula": "Bi12SbO20", "space_group": "I23", "property": "orbital make-up of the electronic states", "method": {"name": "r²SCAN, with Löwdin's projections of the states", "program": "our DFT code", "known_error": "In our tests on 61 crystals, our DFT code and VASP agreed within 0.05 eV on a centre and 1 point on a share nine times in ten, but another choice of orbitals often changes a share by 10 to 60% of itself, and typically moves a centre by 0.1 eV, or by 0.3 for an early metal's d and 0.7 for a metal's p."}, "notes": ["Our DFT code projects the states on free atoms' orbitals, made orthogonal by Löwdin's method, and our own script averages over energy, so counts and shares are approximate.", "A shell's centre is the mean energy of the middle 80% of its filled states, over all its element's atoms, and its marks are the means around their 10% and 90% points. Its count includes its share of the bonds, so a formally empty shell has one too.", "What a shell has below the lowest energy that is counted, as in the 2s bands of N, O and F, is left out, so its count can be short.", "Energies are from the Fermi level, and states are counted down to −12 eV, or −17 for Bi 6s and Sb 5s. A shell may have gaps between its marks, so its centre is a mean and needn't be a level. Weight in a distant band can pull a mark far out, and the centre too.", "Densities of states are of both spins, and are converged to about 5%, except beside narrow peaks and in dips. Those at the Fermi level are averaged over about 0.1 eV, so beside a steep edge they take in its tail.", "The rest of the states lies in shells that aren't named, such as most elements' outer s, or in no orbital, as between the atoms.", "These states are calculated without spin–orbit coupling, which would split Bi 6p and Sb 5p."], "caution": "The crystal's structure or ground state is in some doubt; see the notes after the results.", "values": {"filled_shells": {"Bi 6s": {"electrons_per_atom": 1.7, "centre_eV": -11.18, "lower_mark_eV": -13.0, "upper_mark_eV": -4.1}, "Bi 6p": {"electrons_per_atom": 1.4, "centre_eV": -6.22, "lower_mark_eV": -7.7, "upper_mark_eV": -3.7}, "Sb 5s": {"electrons_per_atom": 0.8, "centre_eV": -10.49, "lower_mark_eV": -11.2, "upper_mark_eV": -7.0}, "Sb 5p": {"electrons_per_atom": 1.2, "centre_eV": -7.29, "lower_mark_eV": -7.9, "upper_mark_eV": -5.2}, "O 2p": {"electrons_per_atom": 4.8, "centre_eV": -5.34, "lower_mark_eV": -7.5, "upper_mark_eV": -3.8}}, "states_at_the_fermi_level_per_eV_per_atom": 0.25, "mean_states_per_eV_per_atom_in_ranges_from_the_fermi_level": {"−1.5 to 0 eV": 0.021, "−0.3 to 0 eV": 0.1, "0 to 0.3 eV": 0.33, "0 to 1.5 eV": 0.34}, "shares_at_the_fermi_level_percent": {"Bi 6p": 51, "O 2p": 22, "Sb 5s": 10, "Bi 6s": 3, "the rest": 14}, "states_at_the_fermi_level_per_eV_per_atom_of_its_element": {"Bi 6s": 0.019, "Bi 6p": 0.35, "Sb 5s": 0.81, "Sb 5p": 0.005, "O 2p": 0.091}}, "structure": {"cell": {"a": 10.319}, "sites": [["Bi", "24f", 0.0218, 0.1764, 0.3245], ["Sb", "2a", 0, 0, 0], ["O", "8c", 0.1928, 0.1928, 0.1928], ["O", "8c", 0.3939, 0.3939, 0.3939], ["O", "24f", 0.0089, 0.3654, 0.745]], "relaxed_in": "r²SCAN", "starting_structure": "a calculated one from the Materials Project"}, "ground_state": {"method": "r²SCAN", "program": "our DFT code", "energy_above_hull_meV_per_atom": 48, "magnetic_order": "none"}, "notes_on_the_results": {"notes": ["Within 1.5 eV of the Fermi level the density of states, per eV and atom and averaged over about 0.1 eV, is highest (0.54) at +1.00 eV. Unaveraged, it is under 0.002, as in a gap or a very light band, from about −3.19 to −0.29 eV.", "The remaining notes are on the crystal's structure and ground state.", "The ground state's Fermi level lies about 0.2 eV above a gap of about 2.9 eV, with 1 electron between them for every 33 atoms. A functional without exact exchange, or a high symmetry, can spread out a carrier that the real crystal traps.", "Spin–orbit coupling takes the ground state's density of states at the Fermi level from 0.25 to 0.20 per eV per atom."]}, "run_times": {"this_property": ["Our DFT code, r²SCAN single point with density of states (33 atoms, 5×5×5 k-mesh, 9×9×9 k-mesh for the density of states): 3.0 min on 16 vCPUs (Intel Xeon)."]}}